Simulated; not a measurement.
{"formula": "Ba3Ta2S8", "space_group": "P2/m", "property": "infrared spectrum", "method": {"name": "r²SCAN+rVV10, from the harmonic vibrations at Γ and the Born charges, with the response to a field in r²SCAN", "program": "dft", "known_error": "In our tests of r²SCAN on 200 measured infrared and Raman lines of 41 crystals, half of the frequencies were within 1.6% and nine in ten within 7%, soft ones worst, but no intensity was compared with a measurement."}, "notes": ["By symmetry, the optical modes are 32Ag + 22Bg, seen in Raman spectra alone; and 24Au + 36Bu, seen in infrared spectra alone.", "Only a few kinds of bond are examined in naming a mode's motion, so it may also stretch others.", "The lines are at their harmonic, transverse frequencies, and a negative one is imaginary. Stability away from Γ wasn't calculated. Intensities are areas, averaged over directions and for a mole of the formula as it's written. A relative one has the largest as 100, and is null where symmetry forbids the line. Brackets give the direction of the field that is absorbed. Only the main shares of the kinetic energy are given.", "The values leave out spin–orbit coupling."], "caution": "Some of these results are doubtful; see the notes after them.", "structure": {"cell": {"a": 11.969, "b": 6.859, "c": 12.598, "beta": 108.95}, "sites": [["Ba", "1a", 0, 0, 0], ["Ba", "2m", 0.0949, 0, 0.365], ["Ba", "2m", 0.4555, 0, 0.3095], ["Ba", "2n", 0.2205, 0.5, 0.6564], ["Ba", "2n", 0.3171, 0.5, 0.0363], ["Ta", "1d", 0.5, 0, 0], ["Ta", "1h", 0.5, 0.5, 0.5], ["Ta", "2m", 0.2292, 0, 0.8276], ["Ta", "2n", 0.2329, 0.5, 0.3235], ["S", "2m", 0.1757, 0, 0.6315], ["S", "2m", 0.3208, 0, 0.0461], ["S", "2n", 0.0764, 0.5, 0.3952], ["S", "2n", 0.4441, 0.5, 0.2991], ["S", "4o", 0.1148, 0.257, 0.8465], ["S", "4o", 0.1871, 0.2479, 0.1977], ["S", "4o", 0.3469, 0.254, 0.4845], ["S", "4o", 0.4086, 0.2421, 0.8541]], "relaxed_in": "r²SCAN+rVV10", "starting_structure": "a measured one from the Crystallography Open Database"}, "values": {"infrared_active_lines": 60, "strongest_line_cm-1": null, "as_calculated_for_the_unstable_structure": {"strongest_line_cm-1": 366, "its_intensity_km_per_mol": 884, "total_intensity_km_per_mol": 7008, "highest_polar_longitudinal_frequency_cm-1": 439, "lines": [{"frequency_cm-1": -42, "symmetry": "Au (∥ b)", "relative_intensity": 1, "raman_active": false, "kinetic_energy": "Ta 68%, S 21%", "motion": "bends Ta₃S₁₂ groups"}, {"frequency_cm-1": -40, "symmetry": "Au (∥ b)", "relative_intensity": 2, "raman_active": false, "kinetic_energy": "Ta 56%, S 37%", "motion": "bends Ta₃S₁₂ groups"}, {"frequency_cm-1": 8, "symmetry": "Bu (⊥ b)", "relative_intensity": 0, "raman_active": false, "kinetic_energy": "Ta 68%, Ba 21%"}, {"frequency_cm-1": 28, "symmetry": "Bg", "relative_intensity": null, "raman_active": true, "kinetic_energy": "S 37%, Ta 32%, Ba 31%", "motion": "turns Ta₃S₁₂ groups"}, {"frequency_cm-1": 31, "symmetry": "Bu (⊥ b)", "relative_intensity": 0, "raman_active": false, "kinetic_energy": "Ta 65%, Ba 27%", "motion": "bends Ta₃S₁₂ groups"}, {"frequency_cm-1": 35, "symmetry": "Bu (⊥ b)", "relative_intensity": 3, "raman_active": false, "kinetic_energy": "Ba 60%, Ta 27%"}, {"frequency_cm-1": 39, "symmetry": "Bg", "relative_intensity": null, "raman_active": true, "kinetic_energy": "Ba 38%, Ta 35%, S 26%", "motion": "turns Ta₃S₁₂ groups"}, {"frequency_cm-1": 39, "symmetry": "Au (∥ b)", "relative_intensity": 0, "raman_active": false, "kinetic_energy": "Ta 42%, Ba 40%, S 18%"}, {"frequency_cm-1": 41, "symmetry": "Au (∥ b)", "relative_intensity": 1, "raman_active": false, "kinetic_energy": "S 55%, Ba 25%, Ta 20%", "motion": "bends Ta₃S₁₂ groups"}, {"frequency_cm-1": 45, "symmetry": "Ag", "relative_intensity": null, "raman_active": true, "kinetic_energy": "Ba 92%"}, {"frequency_cm-1": 50, "symmetry": "Bu (⊥ b)", "relative_intensity": 0, "raman_active": false, "kinetic_energy": "Ba 80%, Ta 15%"}, {"frequency_cm-1": 51, "symmetry": "Ag", "relative_intensity": null, "raman_active": true, "kinetic_energy": "Ba 90%"}, {"frequency_cm-1": 54, "symmetry": "Bu (⊥ b)", "relative_intensity": 3, "raman_active": false, "kinetic_energy": "Ba 66%, Ta 27%"}, {"frequency_cm-1": 55, "symmetry": "Au (∥ b)", "relative_intensity": 0, "raman_active": false, "kinetic_energy": "Ba 68%, S 29%"}, {"frequency_cm-1": 57, "symmetry": "Ag", "relative_intensity": null, "raman_active": true, "kinetic_energy": "Ba 60%, Ta 29%"}, {"frequency_cm-1": 59, "symmetry": "Bg", "relative_intensity": null, "raman_active": true, "kinetic_energy": "Ba 97%"}, {"frequency_cm-1": 61, "symmetry": "Bu (⊥ b)", "relative_intensity": 6, "raman_active": false, "kinetic_energy": "Ba 48%, Ta 42%"}, {"frequency_cm-1": 61, "symmetry": "Ag", "relative_intensity": null, "raman_active": true, "kinetic_energy": "Ba 72%, Ta 22%"}, {"frequency_cm-1": 63, "symmetry": "Bg", "relative_intensity": null, "raman_active": true, "kinetic_energy": "Ba 85%"}, {"frequency_cm-1": 64, "symmetry": "Au (∥ b)", "relative_intensity": 0, "raman_active": false, "kinetic_energy": "Ba 63%, S 28%"}, {"frequency_cm-1": 65, "symmetry": "Bg", "relative_intensity": null, "raman_active": true, "kinetic_energy": "S 74%, Ba 24%"}, {"frequency_cm-1": 67, "symmetry": "Bu (⊥ b)", "relative_intensity": 3, "raman_active": false, "kinetic_energy": "Ba 59%, Ta 32%"}, {"frequency_cm-1": 69, "symmetry": "Ag", "relative_intensity": null, "raman_active": true, "kinetic_energy": "Ba 78%"}, {"frequency_cm-1": 72, "symmetry": "Au (∥ b)", "relative_intensity": 5, "raman_active": false, "kinetic_energy": "Ba 62%, S 24%"}, {"frequency_cm-1": 73, "symmetry": "Bu (⊥ b)", "relative_intensity": 0, "raman_active": false, "kinetic_energy": "Ba 84%"}, {"frequency_cm-1": 75, "symmetry": "Bg", "relative_intensity": null, "raman_active": true, "kinetic_energy": "S 61%, Ba 38%"}, {"frequency_cm-1": 75, "symmetry": "Au (∥ b)", "relative_intensity": 3, "raman_active": false, "kinetic_energy": "Ba 46%, S 41%"}, {"frequency_cm-1": 77, "symmetry": "Bu (⊥ b)", "relative_intensity": 2, "raman_active": false, "kinetic_energy": "Ba 81%"}, {"frequency_cm-1": 79, "symmetry": "Bg", "relative_intensity": null, "raman_active": true, "kinetic_energy": "Ba 42%, S 38%, Ta 20%"}, {"frequency_cm-1": 79, "symmetry": "Ag", "relative_intensity": null, "raman_active": true, "kinetic_energy": "Ba 71%, Ta 23%"}, {"frequency_cm-1": 79, "symmetry": "Au (∥ b)", "relative_intensity": 11, "raman_active": false, "kinetic_energy": "S 43%, Ba 43%"}, {"frequency_cm-1": 82, "symmetry": "Au (∥ b)", "relative_intensity": 21, "raman_active": false, "kinetic_energy": "S 67%, Ba 26%", "motion": "bends Ta₃S₁₂ groups"}, {"frequency_cm-1": 82, "symmetry": "Bu (⊥ b)", "relative_intensity": 14, "raman_active": false, "kinetic_energy": "Ba 68%, Ta 17%"}, {"frequency_cm-1": 85, "symmetry": "Ag", "relative_intensity": null, "raman_active": true, "kinetic_energy": "Ba 75%, Ta 16%"}, {"frequency_cm-1": 85, "symmetry": "Bg", "relative_intensity": null, "raman_active": true, "kinetic_energy": "S 69%, Ta 18%", "motion": "turns Ta₃S₁₂ groups"}, {"frequency_cm-1": 86, "symmetry": "Bu (⊥ b)", "relative_intensity": 3, "raman_active": false, "kinetic_energy": "Ba 67%, Ta 21%"}, {"frequency_cm-1": 86, "symmetry": "Ag", "relative_intensity": null, "raman_active": true, "kinetic_energy": "Ba 62%, Ta 21%, S 18%"}, {"frequency_cm-1": 92, "symmetry": "Au (∥ b)", "relative_intensity": 8, "raman_active": false, "kinetic_energy": "S 45%, Ba 38%, Ta 17%"}, {"frequency_cm-1": 92, "symmetry": "Bu (⊥ b)", "relative_intensity": 0, "raman_active": false, "kinetic_energy": "Ba 62%, Ta 23%"}, {"frequency_cm-1": 94, "symmetry": "Ag", "relative_intensity": null, "raman_active": true, "kinetic_energy": "Ba 58%, Ta 23%, S 18%"}, {"frequency_cm-1": 95, "symmetry": "Bu (⊥ b)", "relative_intensity": 14, "raman_active": false, "kinetic_energy": "Ba 61%, Ta 24%"}, {"frequency_cm-1": 98, "symmetry": "Bg", "relative_intensity": null, "raman_active": true, "kinetic_energy": "S 62%, Ta 22%, Ba 16%"}, {"frequency_cm-1": 98, "symmetry": "Ag", "relative_intensity": null, "raman_active": true, "kinetic_energy": "Ba 80%, Ta 16%"}, {"frequency_cm-1": 101, "symmetry": "Bu (⊥ b)", "relative_intensity": 11, "raman_active": false, "kinetic_energy": "Ba 76%"}, {"frequency_cm-1": 101, "symmetry": "Au (∥ b)", "relative_intensity": 0, "raman_active": false, "kinetic_energy": "S 89%", "motion": "bends Ta₃S₁₂ groups"}, {"frequency_cm-1": 105, "symmetry": "Ag", "relative_intensity": null, "raman_active": true, "kinetic_energy": "Ta 62%, S 26%", "motion": "bends Ta₃S₁₂ groups"}, {"frequency_cm-1": 111, "symmetry": "Bg", "relative_intensity": null, "raman_active": true, "kinetic_energy": "S 93%", "motion": "bends Ta₃S₁₂ groups"}, {"frequency_cm-1": 117, "symmetry": "Ag", "relative_intensity": null, "raman_active": true, "kinetic_energy": "Ta 64%, S 20%, Ba 16%", "motion": "bends Ta₃S₁₂ groups"}, {"frequency_cm-1": 120, "symmetry": "Bu (⊥ b)", "relative_intensity": 19, "raman_active": false, "kinetic_energy": "S 81%, Ba 15%", "motion": "bends Ta₃S₁₂ groups"}, {"frequency_cm-1": 120, "symmetry": "Au (∥ b)", "relative_intensity": 0, "raman_active": false, "kinetic_energy": "S 83%", "motion": "bends Ta₃S₁₂ groups"}, {"frequency_cm-1": 125, "symmetry": "Bg", "relative_intensity": null, "raman_active": true, "kinetic_energy": "S 78%, Ta 18%", "motion": "bends Ta₃S₁₂ groups"}, {"frequency_cm-1": 127, "symmetry": "Bu (⊥ b)", "relative_intensity": 6, "raman_active": false, "kinetic_energy": "S 74%, Ta 17%", "motion": "bends Ta₃S₁₂ groups"}, {"frequency_cm-1": 128, "symmetry": "Au (∥ b)", "relative_intensity": 0, "raman_active": false, "kinetic_energy": "S 94%", "motion": "bends Ta₃S₁₂ groups"}, {"frequency_cm-1": 132, "symmetry": "Bg", "relative_intensity": null, "raman_active": true, "kinetic_energy": "S 94%", "motion": "bends Ta₃S₁₂ groups"}, {"frequency_cm-1": 134, "symmetry": "Bg", "relative_intensity": null, "raman_active": true, "kinetic_energy": "S 80%, Ta 18%", "motion": "bends Ta₃S₁₂ groups"}, {"frequency_cm-1": 140, "symmetry": "Ag", "relative_intensity": null, "raman_active": true, "kinetic_energy": "S 79%", "motion": "bends Ta₃S₁₂ groups"}, {"frequency_cm-1": 142, "symmetry": "Bu (⊥ b)", "relative_intensity": 24, "raman_active": false, "kinetic_energy": "Ta 63%, S 32%", "motion": "bends Ta₃S₁₂ groups"}, {"frequency_cm-1": 146, "symmetry": "Ag", "relative_intensity": null, "raman_active": true, "kinetic_energy": "S 88%", "motion": "bends Ta₃S₁₂ groups"}, {"frequency_cm-1": 151, "symmetry": "Bg", "relative_intensity": null, "raman_active": true, "kinetic_energy": "S 99%", "motion": "bends Ta₃S₁₂ groups"}, {"frequency_cm-1": 155, "symmetry": "Bu (⊥ b)", "relative_intensity": 0, "raman_active": false, "kinetic_energy": "Ta 72%, S 20%", "motion": "bends Ta₃S₁₂ groups"}, {"frequency_cm-1": 166, "symmetry": "Ag", "relative_intensity": null, "raman_active": true, "kinetic_energy": "S 91%"}, {"frequency_cm-1": 167, "symmetry": "Au (∥ b)", "relative_intensity": 5, "raman_active": false, "kinetic_energy": "S 85%", "motion": "bends Ta₃S₁₂ groups"}, {"frequency_cm-1": 170, "symmetry": "Ag", "relative_intensity": null, "raman_active": true, "kinetic_energy": "S 90%", "motion": "bends Ta₃S₁₂ groups"}, {"frequency_cm-1": 175, "symmetry": "Au (∥ b)", "relative_intensity": 58, "raman_active": false, "kinetic_energy": "S 73%, Ta 27%", "motion": "bends Ta₃S₁₂ groups"}, {"frequency_cm-1": 181, "symmetry": "Bu (⊥ b)", "relative_intensity": 46, "raman_active": false, "kinetic_energy": "S 70%, Ta 27%", "motion": "bends Ta₃S₁₂ groups"}, {"frequency_cm-1": 182, "symmetry": "Au (∥ b)", "relative_intensity": 5, "raman_active": false, "kinetic_energy": "S 91%", "motion": "bends Ta₃S₁₂ groups"}, {"frequency_cm-1": 185, "symmetry": "Bg", "relative_intensity": null, "raman_active": true, "kinetic_energy": "S 99%", "motion": "bends Ta₃S₁₂ groups"}, {"frequency_cm-1": 186, "symmetry": "Bg", "relative_intensity": null, "raman_active": true, "kinetic_energy": "S 98%", "motion": "bends Ta₃S₁₂ groups"}, {"frequency_cm-1": 188, "symmetry": "Bu (⊥ b)", "relative_intensity": 28, "raman_active": false, "kinetic_energy": "S 81%, Ta 17%", "motion": "bends Ta₃S₁₂ groups"}, {"frequency_cm-1": 191, "symmetry": "Ag", "relative_intensity": null, "raman_active": true, "kinetic_energy": "S 88%", "motion": "bends Ta₃S₁₂ groups"}, {"frequency_cm-1": 191, "symmetry": "Bu (⊥ b)", "relative_intensity": 25, "raman_active": false, "kinetic_energy": "S 84%", "motion": "bends Ta₃S₁₂ groups"}, {"frequency_cm-1": 196, "symmetry": "Au (∥ b)", "relative_intensity": 6, "raman_active": false, "kinetic_energy": "S 92%", "motion": "bends Ta₃S₁₂ groups"}, {"frequency_cm-1": 202, "symmetry": "Ag", "relative_intensity": null, "raman_active": true, "kinetic_energy": "S 94%", "motion": "bends Ta₃S₁₂ groups"}, {"frequency_cm-1": 206, "symmetry": "Bu (⊥ b)", "relative_intensity": 7, "raman_active": false, "kinetic_energy": "S 91%", "motion": "bends Ta₃S₁₂ groups"}, {"frequency_cm-1": 211, "symmetry": "Bu (⊥ b)", "relative_intensity": 23, "raman_active": false, "kinetic_energy": "S 86%", "motion": "bends Ta₃S₁₂ groups"}, {"frequency_cm-1": 215, "symmetry": "Ag", "relative_intensity": null, "raman_active": true, "kinetic_energy": "S 95%", "motion": "bends Ta₃S₁₂ groups"}, {"frequency_cm-1": 218, "symmetry": "Au (∥ b)", "relative_intensity": 7, "raman_active": false, "kinetic_energy": "S 99%", "motion": "stretches Ta–S"}, {"frequency_cm-1": 219, "symmetry": "Bu (⊥ b)", "relative_intensity": 21, "raman_active": false, "kinetic_energy": "S 89%", "motion": "bends Ta₃S₁₂ groups"}, {"frequency_cm-1": 222, "symmetry": "Au (∥ b)", "relative_intensity": 1, "raman_active": false, "kinetic_energy": "S 98%", "motion": "stretches Ta–S"}, {"frequency_cm-1": 230, "symmetry": "Ag", "relative_intensity": null, "raman_active": true, "kinetic_energy": "S 95%", "motion": "bends Ta₃S₁₂ groups"}, {"frequency_cm-1": 234, "symmetry": "Bu (⊥ b)", "relative_intensity": 22, "raman_active": false, "kinetic_energy": "S 88%", "motion": "stretches Ta–S"}, {"frequency_cm-1": 236, "symmetry": "Bu (⊥ b)", "relative_intensity": 10, "raman_active": false, "kinetic_energy": "S 91%", "motion": "stretches Ta–S"}, {"frequency_cm-1": 236, "symmetry": "Bg", "relative_intensity": null, "raman_active": true, "kinetic_energy": "S 100%"}, {"frequency_cm-1": 239, "symmetry": "Bg", "relative_intensity": null, "raman_active": true, "kinetic_energy": "S 100%"}, {"frequency_cm-1": 249, "symmetry": "Ag", "relative_intensity": null, "raman_active": true, "kinetic_energy": "S 97%"}, {"frequency_cm-1": 250, "symmetry": "Bu (⊥ b)", "relative_intensity": 30, "raman_active": false, "kinetic_energy": "S 93%", "motion": "stretches Ta–S"}, {"frequency_cm-1": 251, "symmetry": "Ag", "relative_intensity": null, "raman_active": true, "kinetic_energy": "S 98%", "motion": "stretches Ta–S antisymmetrically"}, {"frequency_cm-1": 262, "symmetry": "Bu (⊥ b)", "relative_intensity": 17, "raman_active": false, "kinetic_energy": "S 93%", "motion": "stretches Ta–S"}, {"frequency_cm-1": 275, "symmetry": "Au (∥ b)", "relative_intensity": 25, "raman_active": false, "kinetic_energy": "S 94%", "motion": "stretches Ta–S"}, {"frequency_cm-1": 280, "symmetry": "Ag", "relative_intensity": null, "raman_active": true, "kinetic_energy": "S 93%", "motion": "stretches Ta–S"}, {"frequency_cm-1": 282, "symmetry": "Au (∥ b)", "relative_intensity": 11, "raman_active": false, "kinetic_energy": "S 93%", "motion": "stretches Ta–S"}, {"frequency_cm-1": 292, "symmetry": "Bg", "relative_intensity": null, "raman_active": true, "kinetic_energy": "S 100%", "motion": "stretches Ta–S"}, {"frequency_cm-1": 293, "symmetry": "Bg", "relative_intensity": null, "raman_active": true, "kinetic_energy": "S 100%", "motion": "stretches Ta–S"}, {"frequency_cm-1": 294, "symmetry": "Ag", "relative_intensity": null, "raman_active": true, "kinetic_energy": "S 92%", "motion": "stretches Ta–S"}, {"frequency_cm-1": 314, "symmetry": "Bu (⊥ b)", "relative_intensity": 52, "raman_active": false, "kinetic_energy": "S 91%", "motion": "stretches Ta–S"}, {"frequency_cm-1": 325, "symmetry": "Bu (⊥ b)", "relative_intensity": 3, "raman_active": false, "kinetic_energy": "S 93%", "motion": "stretches Ta–S"}, {"frequency_cm-1": 326, "symmetry": "Ag", "relative_intensity": null, "raman_active": true, "kinetic_energy": "S 100%", "motion": "stretches Ta–S"}, {"frequency_cm-1": 334, "symmetry": "Ag", "relative_intensity": null, "raman_active": true, "kinetic_energy": "S 98%", "motion": "stretches Ta–S"}, {"frequency_cm-1": 337, "symmetry": "Bu (⊥ b)", "relative_intensity": 43, "raman_active": false, "kinetic_energy": "S 91%", "motion": "stretches Ta–S"}, {"frequency_cm-1": 349, "symmetry": "Bu (⊥ b)", "relative_intensity": 1, "raman_active": false, "kinetic_energy": "S 92%", "motion": "stretches Ta–S"}, {"frequency_cm-1": 363, "symmetry": "Bu (⊥ b)", "relative_intensity": 39, "raman_active": false, "kinetic_energy": "S 87%", "motion": "stretches Ta–S"}, {"frequency_cm-1": 366, "symmetry": "Au (∥ b)", "relative_intensity": 100, "raman_active": false, "kinetic_energy": "S 88%", "motion": "stretches Ta–S antisymmetrically"}, {"frequency_cm-1": 368, "symmetry": "Ag", "relative_intensity": null, "raman_active": true, "kinetic_energy": "S 91%", "motion": "stretches Ta–S antisymmetrically"}, {"frequency_cm-1": 372, "symmetry": "Bg", "relative_intensity": null, "raman_active": true, "kinetic_energy": "S 88%", "motion": "stretches Ta–S antisymmetrically"}, {"frequency_cm-1": 373, "symmetry": "Bu (⊥ b)", "relative_intensity": 18, "raman_active": false, "kinetic_energy": "S 88%", "motion": "stretches Ta–S antisymmetrically"}, {"frequency_cm-1": 383, "symmetry": "Bg", "relative_intensity": null, "raman_active": true, "kinetic_energy": "S 88%", "motion": "stretches Ta–S antisymmetrically"}, {"frequency_cm-1": 384, "symmetry": "Ag", "relative_intensity": null, "raman_active": true, "kinetic_energy": "S 89%", "motion": "stretches Ta–S antisymmetrically"}, {"frequency_cm-1": 386, "symmetry": "Au (∥ b)", "relative_intensity": 1, "raman_active": false, "kinetic_energy": "S 87%", "motion": "stretches Ta–S antisymmetrically"}, {"frequency_cm-1": 395, "symmetry": "Ag", "relative_intensity": null, "raman_active": true, "kinetic_energy": "S 100%", "motion": "stretches Ta–S"}, {"frequency_cm-1": 399, "symmetry": "Ag", "relative_intensity": null, "raman_active": true, "kinetic_energy": "S 100%", "motion": "stretches Ta–S"}, {"frequency_cm-1": 427, "symmetry": "Bu (⊥ b)", "relative_intensity": 12, "raman_active": false, "kinetic_energy": "S 95%", "motion": "stretches Ta–S"}, {"frequency_cm-1": 429, "symmetry": "Ag", "relative_intensity": null, "raman_active": true, "kinetic_energy": "S 95%", "motion": "stretches Ta–S symmetrically"}, {"frequency_cm-1": 432, "symmetry": "Bu (⊥ b)", "relative_intensity": 14, "raman_active": false, "kinetic_energy": "S 94%", "motion": "stretches Ta–S"}, {"frequency_cm-1": 440, "symmetry": "Ag", "relative_intensity": null, "raman_active": true, "kinetic_energy": "S 94%", "motion": "stretches Ta–S"}]}}, "ground_state": {"method": "r²SCAN+rVV10", "program": "dft", "energy_above_hull_meV_per_atom": 0, "magnetic_order": "none"}, "notes_on_the_results": {"notes": ["No line or strength counts as a value, since the structure is unstable.", "The Born charges, as means over directions and each element's atoms, are 3.02 for Ba, 5.42 for Ta and −2.49 for S. A line's dipole needn't follow from the mean Born charges, since their principal values run from 1.76 to 4.50 for Ba, from 4.10 to 8.94 for Ta and from −4.48 to −1.26 for S.", "An imaginary frequency means that in r²SCAN+rVV10 the crystal would distort along that vibration. Moving the atoms along the vibration at 42i cm⁻¹ would lower the space group to P2.", "The remaining notes are on the crystal's structure and ground state.", "At its size, the gap in r²SCAN+rVV10 is typically 20 to 40% too narrow, by our tests, and can be under half the real one."]}, "run_times": {"this_property": ["r²SCAN+rVV10 finite-difference Γ-point phonons with their ground state (39 atoms, 32 k-points): 26 min on 16 vCPUs (Intel Xeon).", "r²SCAN DFPT permittivity and Born charges with their ground state (39 atoms, 32 k-points, further k-points of its own for the field's response): 4.2 min on 16 vCPUs (Intel Xeon).", "Together these used 8.0 vCPU-hours."]}}